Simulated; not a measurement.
{"formula": "LiBaAuS2", "space_group": "P2/c", "property": "Mössbauer parameters", "of": {"nucleus": "197Au"}, "method": {"name": "r²SCAN+rVV10", "program": "dft", "known_error": "Those of linear gold(I) were 11 to 38% too small, and those of square-planar gold(III) up to 1.9 mm/s off, most of all where the measured one is near zero."}, "notes": ["Spin–orbit coupling is left out, which can move the gradients at and beside Au. In our tests it moved some heavy elements' by next to nothing, and Bi's in Bi₂Se₃ by over half.", "The line was fitted to shifts from −1.47 to +2.45 mm/s, so one outside that range may be further off.", "The remaining notes are on the crystal's structure and ground state.", "The gap in r²SCAN+rVV10 is typically 20 to 30% too narrow, by our tests."], "values": {"sites": {"Au": {"isomer_shift_mm_per_s": null, "quadrupole_splitting_mm_per_s": -6.0, "Vzz_1e21_V_per_m2": -56.4, "asymmetry": 0.16, "Vzz_axis": "towards a neighbouring S"}}}, "structure": {"cell": {"a": 6.864, "b": 4.965, "c": 7.292, "beta": 103.26}, "sites": [["Li", "2e", 0, 0.4773, 0.25], ["Ba", "2f", 0.5, 0.8039, 0.25], ["Au", "2a", 0, 0, 0], ["S", "4g", 0.2503, 0.3177, 0.0478]], "relaxed_in": "r²SCAN+rVV10", "starting_structure": "a calculated one from the Alexandria database"}, "ground_state": {"method": "r²SCAN+rVV10", "program": "dft", "energy_above_hull_meV_per_atom": 35, "magnetic_order": "none"}, "notes_on_the_results": {"notes": ["The parameters are for atoms at rest. Velocities are for the γ ray of 77.3 keV. The splitting has the sign of eQVzz, for the ground level's tabulated quadrupole moment Q of +547 mb (Stone, IAEA, INDC(NDS)-0833, 2021).", "At Au the isomer shift comes out as +3.09 mm/s.", "By Löwdin's projections in the DFT code, Au's d orbitals hold 9.66 electrons, and dxy + dx²−y² − (dxz + dyz)/2 − dz² is +0.25, with z along the axis of Vzz. These counts move charge from anions to cations, so they compare only between sites with like neighbours, and to about 0.03 electron. A positive imbalance makes Vzz more positive, but uneven p orbitals, which aren't counted, often outweigh it.", "The isomer shift is against a source in Pt, from the density at the nucleus by a straight line that is fitted to the measured shifts of 12 sites. It misses those by nearly a fifth of their range, so the shift isn't given as a value."]}, "run_times": {"this_property": ["r²SCAN+rVV10 single point with electric field gradients (10 atoms, 150 k-points): 39 s on 4 vCPUs (Intel Xeon).", "r²SCAN+rVV10 single point (10 atoms, 150 k-points): 46 s on 4 vCPUs (Intel Xeon).", "Together these used 5.7 vCPU-minutes."]}}